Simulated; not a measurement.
{"formula": "LiSrLaTeO6", "space_group": "F-43m", "property": "band gap", "method": {"name": "HSE06, without phonons or spin–orbit coupling, but for the values that name the coupling", "program": "dft", "known_error": "In our tests on crystals other than halides to which it gave 4 to 6 eV, HSE06 missed 14 measured band gaps by 0.4 eV on average, nearly always too narrow, and 28 edges of absorption by as much, either way."}, "notes": ["The change that spin–orbit coupling makes to the gap is from HSE06 made self-consistent with it."], "values": {"band_gap_eV": 5.54, "gap_type": "direct", "valence_top_at": "Γ", "conduction_bottom_at": "Γ", "least_direct_gap_eV": 5.54, "band_gap_with_spin_orbit_eV": 5.54, "least_direct_gap_with_spin_orbit_eV": 5.54}, "structure": {"cell": {"a": 7.866}, "sites": [["Li", "4a", 0, 0, 0], ["Sr", "4c", 0.25, 0.25, 0.25], ["La", "4d", 0.75, 0.75, 0.75], ["Te", "4b", 0.5, 0.5, 0.5], ["O", "24f", 0.2576, 0, 0]], "relaxed_in": "r²SCAN", "starting_structure": "a calculated one from the Alexandria database"}, "ground_state": {"method": "r²SCAN", "program": "dft", "energy_above_hull_meV_per_atom": 16, "band_gap_eV": 4.19, "band_gap_with_spin_orbit_eV": 4.19, "magnetic_order": "none"}, "run_times": {"this_property": ["HSE06 single point with band energies (10 atoms, 4×4×4 k-mesh, bands at 1 k-point): 24 s on 16 vCPUs (Intel Xeon).", "HSE06 single point (10 atoms, 3×3×3 k-mesh): 5 s on 16 vCPUs (Intel Xeon).", "HSE06+SOC single point (10 atoms, 3×3×3 k-mesh): 27 s on 16 vCPUs (Intel Xeon).", "Together these used 15 vCPU-minutes."]}}